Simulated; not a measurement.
{"formula": "LiTlSn2I6", "space_group": "R3", "property": "relaxed structure and formation energy", "method": {"name": "r²SCAN+rVV10", "program": "our DFT code"}, "notes": ["A learned potential took the relaxation's first steps, and DFT finished it. No distortion of lower symmetry was looked for, except any that an order of spins or orbitals brings, so the crystal may be unstable against one.", "The values with spin–orbit coupling rest on a further run, with no atom moved. All the others leave it out. In our tests on six compounds, our DFT code and VASP differed by 0.01 eV per atom on average in the coupling's effect on the formation energy.", "The hull is built from a list of measured and predicted phases of these elements, in the same method. Most of those were relaxed by a learned potential and then loosely by DFT, which in a few left the potential's cell as it was.", "Without spin–orbit coupling, which lowers free atoms of Tl, Pb, Bi and Po, the cohesive energy is too high.", "A label such as Sn1 counts that element's sites, in the structure's order.", "The formation energy is relative to bcc Li, hcp Tl, grey Sn and solid I₂.", "Our list of phases has no other structure of this formula, so none was compared.", "Without spin–orbit coupling, the gap in r²SCAN+rVV10 of a halide of Tl or Pb is typically about 10% too narrow.", "With spin–orbit coupling a gap in r²SCAN+rVV10 is usually too narrow, so it needn't be nearer the real one than the gap without."], "structure": {"cell": {"a": 7.868, "c": 22.155}, "sites": [["Li", "3a", 0, 0, 0], ["Tl", "3a", 0, 0, 0.4889], ["Sn", "3a", 0, 0, 0.1839], ["Sn", "3a", 0, 0, 0.6725], ["I", "9b", 0.0081, 0.3506, 0.5896], ["I", "9b", 0.0483, 0.7016, 0.7477]], "relaxed_in": "r²SCAN+rVV10", "before_relaxation": {"source": "a calculated one from the Alexandria database", "space_group": "R3", "cell": {"a": 8.062, "c": 22.278}, "sites": [["Li", "3a", 0, 0, 0], ["Tl", "3a", 0, 0, 0.4836], ["Sn", "3a", 0, 0, 0.1835], ["Sn", "3a", 0, 0, 0.6727], ["I", "9b", 0.0042, 0.3363, 0.5897], ["I", "9b", 0.0604, 0.7064, 0.7483]]}}, "values": {"formation_energy_eV_per_atom": -0.688, "energy_above_hull_meV_per_atom": 48, "cohesive_energy_eV_per_atom": 2.65, "band_gap_eV": 1.6, "gap_is_direct": false, "least_direct_gap_eV": 1.65, "density_g_per_cm3": 5.08, "volume_Å3_per_atom": 39.59, "magnetic_order": "none", "formation_energy_with_spin_orbit_eV_per_atom": -0.657, "band_gap_with_spin_orbit_eV": 1.32, "least_direct_gap_with_spin_orbit_eV": 1.37, "dimensions_of_bonding": 3, "is_polar": true, "nearest_neighbours_Å": {"Li–I": 2.99, "Sn–I": 3.05, "Tl–I": 3.38}, "neighbours": {"Li": "6 I (3 at 2.99 and 3 at 3.05 Å) [LiI₆ octahedron]", "Tl": "6 I (3 at 3.38 and 3 at 3.52 Å) [TlI₆ octahedron, angles 84 to 98°]", "Sn1": "6 I (3 at 3.07 and 3 at 3.30 Å) [SnI₆ octahedron, angles 78 to 98°]", "Sn2": "6 I (3 at 3.05 and 3 at 3.29 Å) [SnI₆ octahedron, angles 83 to 93°]", "I1": "1 Li at 3.05 Å, 2 Sn at 3.07 and 3.29 Å and 1 Tl at 3.52 Å", "I2": "1 Li at 2.99 Å, 2 Sn at 3.05 and 3.30 Å and 1 Tl at 3.38 Å"}, "lowest_mixture_of_other_formulas": [{"formula": "TlSnI3", "space_group": "Cmcm", "share_of_atoms": 0.5, "formation_energy_eV_per_atom": -0.613, "structure_is_from": "the Materials Project"}, {"formula": "SnI2", "space_group": "P3m1", "share_of_atoms": 0.3, "formation_energy_eV_per_atom": -0.523, "structure_is_by_analogy": true}, {"formula": "LiI", "space_group": "Fm-3m", "share_of_atoms": 0.2, "formation_energy_eV_per_atom": -1.365, "structure_is_from": "the Materials Project"}], "energy_above_that_mixture_meV_per_atom": 48}, "notes_on_the_results": {"notes": ["Through its 6 I, Li shares a face with 1 Sn, edges with 3 Sn, and corners with 6 Tl and 3 Sn. Through its 6 I, Tl shares a face with 1 Sn, edges with 3 Sn, and corners with 6 Li and 3 Sn. Through its 6 I, Sn1 shares a face with 1 Li, edges with 3 Tl, and corners with 3 Li and 6 Sn (Sn–I–Sn 127 to 142°). Through its 6 I, Sn2 shares a face with 1 Tl, edges with 3 Li, and corners with 3 Tl and 6 Sn (Sn–I–Sn 127 to 142°).", "No moments survive from a start with parallel spins.", "The band gap is indirect, from Γ to a point near k = (0, 0, 0.35). At their nearest, the two edges' k-points lie 0.10 Å⁻¹ apart. The least direct gap lies at a point near k = (0, 0, 0.17). Here k is in the reciprocal axes of the conventional cell."], "on_the_method": {"known_error": "On compounds with a large volume per atom in our tests, it missed measured formation enthalpies by 0.06 eV per atom and volumes by 1.7% on average. Its competing phases and elements may have used any of our builds. Put on one zero, their energies agreed within 0.13 meV per atom in nine of ten, but about one magnetic run in fifty ended in another state."}}, "run_times": {"relaxation_and_ground_state": ["The learned potential PET-MAD, first guess at the structure, which DFT may not use (10 atoms): 15 s on 4 vCPUs (Intel Xeon).", "Our DFT code, r²SCAN+rVV10 single point, 2 runs (10 atoms): 8 s (16 k-points) and 21 s (25 k-points, spin-polarised) on 4 vCPUs (Intel Xeon).", "Our DFT code, r²SCAN+rVV10 relaxation (10 atoms, 25 k-points, 9 steps): 40 s on 4 vCPUs (Intel Xeon).", "Our DFT code, r²SCAN+rVV10 relaxation (10 atoms, 100 k-points, 2 steps): 18 s on 16 vCPUs (Intel Xeon).", "Our DFT code, r²SCAN+rVV10 single point with band energies, 2 runs (10 atoms, 25 k-points): 6 s (bands at 44 k-points) and 12 s (bands at 52 k-points) on 16 vCPUs.", "Our DFT code, r²SCAN+rVV10 single point with band energies (10 atoms, 25 k-points, bands at 30 k-points): 42 s on 4 vCPUs (Intel Xeon).", "Our DFT code, r²SCAN+rVV10+SOC single point with band energies, 2 runs (10 atoms, 16 k-points): 6 s (with a search for the band edges over many further k-points) and 16 s (bands at 11 k-points) on 16 vCPUs.", "Together these used 24 vCPU-minutes."]}}